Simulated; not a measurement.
{"material": "amorphous Ti₄₃Nb₂₉Si₂₈ oxide", "nominal_atomic_percent": {"Nb": 9.22, "O": 68.2, "Si": 8.9, "Ti": 13.67}, "how_its_cells_were_made": "The learned potential PET-MAD-S 1.6 cooled 6 melts of about 101 atoms (starting temperature 3800 to 4200 K) at 84 to 93 K/ps, with its pressure corrected to DFT's, to 45% of their starting temperature, and then to 300 K in a few ps. VASP, in r²SCAN+rVV10 without spin, then relaxed each glass's atoms and volume at 0 K. Springs kept the hot anions from pairing. So fast a quench leaves more disorder than a real glass has, and the composition may really crystallise or unmix.", "cell": "Number 1 of 6. One cell's values scatter about the glass's.", "atoms_in_the_cell": {"Nb": 10, "O": 71, "Si": 9, "Ti": 14}, "structure": {"method": "A learned potential's quench, last relaxed in r²SCAN+rVV10 by our DFT code.", "cubic_cell_side_angstrom": 11.021, "positions_angstrom": {"Nb": [[4.52, 7.14, 4.66], [0.4, 9.81, 7.69], [9.3, 6.05, 3.05], [1.11, 4.96, 7.71], [1.9, 1.73, 9.57], [4.48, 9.7, 9.78], [10.01, 6.78, 10.63], [8.14, 9.6, 9.29], [5.09, 4.85, 1.58], [7.22, 3.71, 10.57]], "O": [[1.0, 10.36, 0.54], [7.26, 10.11, 2.62], [2.04, 9.39, 6.82], [3.62, 2.18, 8.76], [4.51, 2.82, 6.05], [0.98, 6.87, 0.33], [10.71, 0.87, 4.33], [8.97, 2.12, 7.93], [0.21, 3.14, 5.87], [10.9, 4.71, 10.52], [1.84, 5.83, 9.08], [0.85, 3.08, 8.6], [1.76, 0.07, 8.91], [10.66, 6.85, 4.15], [3.04, 7.19, 3.83], [1.06, 8.59, 9.09], [4.67, 4.73, 8.71], [6.65, 2.76, 9.0], [3.99, 9.36, 5.14], [10.74, 1.01, 1.7], [0.15, 0.48, 6.94], [2.44, 1.54, 0.42], [5.14, 5.76, 3.11], [1.64, 4.58, 1.87], [5.18, 0.65, 4.65], [2.64, 4.31, 6.87], [8.73, 2.74, 10.9], [2.87, 4.12, 4.3], [9.12, 6.64, 6.19], [5.07, 3.22, 10.87], [10.61, 8.73, 6.35], [1.47, 2.26, 3.05], [3.2, 8.93, 10.87], [6.76, 1.57, 6.59], [3.7, 5.77, 0.65], [7.98, 4.32, 6.65], [9.99, 10.27, 9.18], [7.31, 0.26, 8.84], [4.7, 5.45, 5.76], [0.73, 6.36, 6.47], [9.88, 6.79, 8.81], [10.89, 1.65, 10.22], [8.39, 4.79, 9.55], [6.3, 2.93, 4.26], [9.19, 5.98, 1.17], [8.08, 7.71, 10.34], [9.79, 3.96, 2.84], [8.87, 2.64, 4.74], [10.14, 4.49, 7.8], [4.91, 7.48, 9.43], [4.08, 7.57, 6.74], [6.3, 5.56, 0.05], [8.56, 10.9, 0.48], [7.83, 5.26, 3.83], [4.37, 9.92, 7.89], [6.23, 1.09, 1.25], [2.6, 0.93, 5.35], [6.19, 7.94, 1.47], [8.38, 1.58, 2.55], [4.47, 0.35, 10.5], [8.39, 7.74, 2.96], [10.35, 8.56, 0.1], [2.67, 3.79, 10.31], [6.27, 9.39, 10.28], [3.73, 0.63, 2.37], [6.75, 6.4, 7.85], [3.91, 3.28, 2.11], [6.84, 3.79, 1.65], [7.96, 8.87, 7.77], [1.91, 10.37, 3.23], [6.03, 8.17, 4.02]], "Si": [[3.6, 9.14, 6.7], [2.43, 3.56, 2.85], [4.09, 3.51, 9.56], [10.56, 7.2, 5.76], [7.39, 1.66, 8.07], [5.71, 1.95, 5.42], [6.99, 8.51, 2.77], [3.71, 4.16, 5.69], [7.61, 0.39, 1.72]], "Ti": [[0.83, 1.46, 5.57], [10.17, 2.12, 3.12], [3.53, 10.96, 4.22], [8.51, 5.78, 7.66], [10.37, 0.13, 0.05], [7.74, 3.45, 3.38], [9.35, 3.19, 6.43], [1.65, 0.53, 1.97], [1.98, 5.27, 0.2], [5.02, 6.36, 7.98], [10.09, 3.43, 9.58], [6.37, 7.41, 10.78], [4.47, 1.5, 0.98], [1.32, 8.64, 10.82]]}}, "density": {"method": "The volume that VASP's r²SCAN+rVV10 gave after the learned potential's quench.", "known_error": "It was 4% from the measured density (root mean square) in 45 oxide glasses and dense films.", "g_per_cm3": 3.71}, "thermal_conductivity": {"method": "Calculated by the harmonic theory of Allen and Feldman, in r²SCAN+rVV10 without spin, by our plane-wave PAW DFT code. That relaxed the cell's atoms again at its volume, to 0.003 eV/Å, and found its force constants by perturbation theory, at 500 eV and Γ. They were interpolated to 4×4×4 wavevectors, with the long-ranged forces of the Born charges. A mode's diffusivity sums its couplings to the others by the heat flux, and we gave that sum's delta function a Gaussian's standard deviation of 1.2 meV, which is four spacings of the lower half of the modes. The modes have Bose–Einstein statistics, and the structure is frozen at every temperature. Anharmonicity, the long free paths of sound waves, any electrons' heat and a film's interfaces are left out.", "known_error": "It usually reads low, and it failed its check on films. For about 55 bulk oxide glasses at room temperature, it gave a median 0.8 of the measured value, and 0.65 to 1.1 for eight in ten. About a quarter of those were measured as diffusivities, which we multiplied by our own heat capacities. For 19 oxide and nitride films the median was 0.8 too, but that range was 0.5 to 1.6, and it predicted the changes between one laboratory's films no better than assuming none. In–Zn and In–Ga–Zn oxides read 0.45 to 0.75, and no oxide of Hf or Zr could be checked. Other temperatures are nearly unchecked, and the cold values can be much lower still, as Si₃N₄'s was at 100 K.", "at_300_k_w_per_m_k": 0.915, "along_x_y_and_z_at_300_k_w_per_m_k": [0.937, 0.922, 0.887], "by_temperature_w_per_m_k": {"100 K": 0.449, "150 K": 0.628, "200 K": 0.755, "250 K": 0.847, "300 K": 0.915, "400 K": 1.01, "500 K": 1.06, "600 K": 1.09}}, "dielectric_response": {"method": "Perturbation theory in r²SCAN+rVV10 by our DFT code, on a shifted 2×2×2 mesh, with the ions' part from the harmonic modes at Γ. One soft mode can dominate that part in a cell.", "known_error": "These weren't themselves checked against measurements. In 356 oxide cells both constants were a median 2% above those of a method in VASP, whose static constant erred by about 25% against measured oxides. That one was 1.6 to 1.8 times too high for five of nine films with much La or Zr, and only 0.4 to 0.6 of the four highest measured constants, those of Nb₂O₅, SrTa₂O₆, LaLuO₃ and a bismuth borate.", "electronic_dielectric_constant": 4.1, "static_dielectric_constant": 16.2, "mean_born_charges_e": {"Nb": 5.55, "O": -2.25, "Si": 4.04, "Ti": 4.86}}, "run_times": ["r²SCAN+rVV10 relaxation, perturbation theory with a field and Allen–Feldman sums in our DFT code (104 atoms): 600 s on 16 vCPUs (AMD EPYC)."]}